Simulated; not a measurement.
{"formula": "InCl", "space_group": "P2_13", "property": "relaxed structure and ground state", "method": {"name": "RPBE", "program": "dft", "in_general": "The crystal is relaxed with density functional theory in a plane-wave PAW code, using RPBE, a GGA functional, with spin. DFT starts from a learned potential's guess (PET-MAD or PET-OMat) where that lies near the starting structure, and from the starting structure too where the guess goes far. A few collinear magnetic orders are tried wherever a moment survives, and the relaxation keeps the starting symmetry unless such an order lowers it. All this is at 0 K, for perfectly ordered crystals, without zero-point energy, spin–orbit coupling, a Hubbard U or long-range dispersion forces."}, "structure": {"cell": {"a": 14.334}, "sites": [["In", "4a", -0.0082, -0.0082, -0.0082], ["In", "4a", 0.4709, 0.4709, 0.4709], ["In", "12b", -0.0101, 0.7614, 0.7371], ["In", "12b", -0.0034, 0.7397, 0.2418], ["Cl", "4a", 0.1981, 0.1981, 0.1981], ["Cl", "4a", 0.7926, 0.7926, 0.7926], ["Cl", "12b", 0.0476, 0.3202, 0.9582], ["Cl", "12b", 0.0512, 0.2965, 0.4563]], "relaxed_in": "RPBE", "starting_structure": "a measured one from the Crystallography Open Database", "before_relaxation": {"space_group": "P2_13", "cell": {"a": 12.368}, "sites": [["In", "4a", 0.032, 0.032, 0.032], ["In", "4a", 0.469, 0.469, 0.469], ["In", "12b", 0.028, 0.752, 0.778], ["In", "12b", 0.0292, 0.7487, 0.2788], ["Cl", "4a", 0.2029, 0.2029, 0.2029], ["Cl", "4a", 0.7983, 0.7983, 0.7983], ["Cl", "12b", 0.004, 0.304, 0.9472], ["Cl", "12b", 0.0097, 0.3025, 0.45]]}}, "values": {"volume_Å3_per_atom": 46.02, "density_g_per_cm3": 2.71, "formation_energy_eV_per_atom": -0.875, "band_gap_eV": 3.08, "least_direct_gap_eV": 3.11, "magnetic_order": "none"}, "measured": ["Measured at an unlisted temperature: a = 12.368 Å (Acta Crystallographica 20, 905, 1966; COD 2310999). The relaxed volume is 55.7% larger. In the measured cell, the relaxed fractional coordinates put the farthest atom 0.86 Å from its measured place."], "notes_on_the_results": {"notes": ["Relaxed InCl: space group P2_13, 64 atoms in the primitive cell, 46.02 Å³ per atom, 2.71 g/cm³", "Neighbours: In1 and In3 have 3 Cl at 2.92 to 2.97 Å [InCl₃ trigonal pyramid]. In2 and In4 have 3 Cl at 2.97 to 3.03 Å [InCl₃ trigonal pyramid]. Cl1, Cl2, Cl3 and Cl4 have 3 In at 2.92 to 3.03 Å.", "DFT ends in this structure from a learned potential's guess, which lay near the starting structure.", "Formation energy: −0.875 eV per atom, from tetragonal In (space group I4/mmm) and Cl₂ molecules.", "Magnetism: no moments survive from a start with parallel spins.", "Band gap (RPBE): 3.08 eV, indirect, from X to Γ. At their nearest, the two edges' k-points lie 0.22 Å⁻¹ apart. The least direct gap is 3.11 eV, at Γ."]}, "run_times": {"this_calculation": ["The learned potential PET-MAD, first guess at the structure, which DFT may not use (64 atoms): 14 s on 4 vCPUs (AMD EPYC).", "RPBE single point (64 atoms, 2×2×2 k-mesh, spin-polarised): 22 s on 16 vCPUs (AMD EPYC).", "RPBE relaxation, 3 runs (64 atoms): from 18 s (4 k-points, 2 steps) to 1.8 min (2×2×2 k-mesh, 11 steps) on 16 vCPUs, summing to 2.5 min.", "RPBE single point with band energies, 2 runs (64 atoms, 4 k-points): 71 s (bands at 25 k-points) and 1.7 min (bands at 22 k-points) on 16 vCPUs.", "Together these used 93 vCPU-minutes."]}}